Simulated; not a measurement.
{"formula": "Ba5P9", "space_group": "Fdd2", "property": "surface energy and work function", "of": {"face": "(1 1 1)", "terminations": ["Ba, with P at 0.29 Å, P at 0.68 Å, P at 0.98 Å and Ba at 1.46 Å beneath it as cut", "Ba, with BaP at 0.32 Å beneath it as cut"]}, "method": {"name": "r²SCAN+rVV10 on a slab", "program": "dft", "known_error": "In our r²SCAN tests, work functions were 0.2 eV too low on average and up to 0.7 (37 faces of 16 crystals), and five elements' mean surface energies within 21% of measurement; compounds' are untested."}, "notes": ["The surface stress is rough: in our test on one face of a metal, it went from 0.8 to 1.9 N/m with the mesh and the thickness.", "The cut parts a slightly buckled plane of atoms, and a face that ends in the whole plane can have very different values.", "The slab's two sides differ, so its energy and stress are their means, and any pair of numbers is in the order of the terminations.", "The slab is bare and stoichiometric. A learned potential (PET-OMat) chose its cut and starting positions, from which r²SCAN+rVV10 relaxed it, with its middle held. A reconstruction may have been missed, and no other thickness was tried."], "caution": "Some of these results are doubtful; see the notes after them.", "values": {"mean_surface_energy_J_per_m2": 0.77, "work_function_eV": [2.7, 2.71], "mean_tensile_surface_stress_averaged_over_directions_N_per_m": 0.3, "outer_atoms_move_out_from_slab_middle_A": [{"Ba": -0.17}, {"Ba": -0.1}]}, "structure": {"cell": {"a": 15.687, "b": 18.969, "c": 10.256}, "sites": [["Ba", "8a", 0, 0, 0], ["Ba", "16b", 0.0125, 0.1828, 0.7677], ["Ba", "16b", 0.0155, 0.1088, 0.3641], ["P", "8a", 0, 0, 0.6165], ["P", "16b", 0.04, 0.3238, 0.5917], ["P", "16b", 0.0979, 0.1754, 0.0594], ["P", "16b", 0.1058, 0.2394, 0.491], ["P", "16b", 0.1145, 0.0284, 0.73]], "relaxed_in": "r²SCAN+rVV10", "starting_structure": "a measured one from the Crystallography Open Database", "slab": {"atoms": 56, "thickness_A": 15.6, "surface_cell": {"a": 9.37, "b": 10.78, "gamma": 105.1}}}, "ground_state": {"method": "r²SCAN+rVV10", "program": "dft", "energy_above_hull_meV_per_atom": 0, "magnetic_order": "none"}, "notes_on_the_results": {"notes": ["The cut breaks 21.5 Ba–P (3.13 to 3.71 Å) and 1.0 P–P (2.19 Å) bonds per nm², besides 2.1 Ba–P (3.83 to 3.85 Å) contacts, for the two new faces together.", "Another cut of this face, which the learned potential puts about as low or lower, wasn't calculated to the end or failed a check."]}, "run_times": {"this_property": ["The learned potential PET-OMat, first guess at the structure, which DFT may not use (28 atoms): 13 s on 4 vCPUs (Intel Xeon).", "The learned potential PET-OMat, screening and relaxations of candidate slabs, 3 runs (at most 112 atoms): from 2.2 min (1 face) to 8.9 min (13 faces) on 16 vCPUs, summing to 16 min.", "r²SCAN+rVV10 relaxation in a fixed cell, 4 runs (56 atoms, 16 k-points, cell with vacuum): from 83 s to 2.5 min (both of those: 7 steps) on 16 vCPUs, summing to 7.3 min.", "r²SCAN+rVV10 single point, 7 runs: from 50 s (28 atoms, 252 k-points) to 2.9 min (56 atoms, 36 k-points, cell with vacuum) on 16 vCPUs, summing to 14 min.", "Together these used 9.9 vCPU-hours.", "These runs were for 4 cuts of its faces together."]}}